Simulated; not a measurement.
{"formula": "Mn3Ir", "space_group": "Pm-3m", "property": "Raman spectrum", "method": {"name": "harmonic modes at Γ, from force constants by displacements in r²SCAN", "program": "The DFT code, with our own scripts for the modes and their symmetries", "known_error": "In our tests on 8 metals, half of 23 measured Raman lines were met within 2.1%, but three were 13 to 15% off."}, "notes": ["The magnetic order has less symmetry than the atoms, and the modes are averaged over its domains, so any splitting that it causes is left out.", "Scattering by magnons is left out.", "The k-points can move a metal's low modes far: in our tests a denser mesh raised one by half in one metal, and made a large imaginary one real in another.", "The values leave out spin–orbit coupling.", "The remaining notes are on the crystal's structure and ground state.", "r²SCAN can give a metal moments that are too large, or that the real one lacks, and can choose the wrong order.", "r²SCAN's large moments on Mn made several metals' volumes over 5% too large in our tests."], "caution": "The crystal's structure or ground state is in some doubt; see the notes after the results.", "structure": {"cell": {"a": 3.817}, "sites": [["Mn", "3c", 0, 0.5, 0.5], ["Ir", "1a", 0, 0, 0]], "relaxed_in": "r²SCAN", "starting_structure": "a calculated one from the Alexandria database"}, "values": {"lines_allowed_by_symmetry": 0, "strongest_line_cm-1": null, "strongest_line_percent_of_area": null, "strongest_line_efficiency_1e-9_per_cm_per_sr": 0, "total_efficiency_1e-9_per_cm_per_sr": 0, "lines": [], "optical_modes_by_where_symmetry_allows_them": {"infrared": "2T1u", "neither Raman nor infrared": "T2u"}}, "ground_state": {"method": "r²SCAN", "program": "dft", "energy_above_hull_meV_per_atom": 0, "magnetic_order": "ferrimagnetic"}, "notes_on_the_results": {"notes": ["There is no first-order Raman line. Weaker scattering by pairs of phonons isn't calculated.", "A separate calculation of its harmonic spectrum, by frozen waves, found no imaginary mode at its own wavevectors.", "The remaining notes are on the crystal's structure and ground state.", "A non-collinear magnetic order, of which none was calculated, is likely to be lower.", "In its magnetic order, a distortion strains the crystal by up to 2.3%, which is averaged out in the structure that is given."]}, "run_times": {"this_property": ["r²SCAN finite-difference Γ-point phonons with their ground state (4 atoms, 3,456 k-points, spin-polarised): 1.7 min on 16 vCPUs (AMD EPYC)."]}}